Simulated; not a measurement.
{"formula": "Ca3Pd3Cu2", "space_group": "Cmcm", "property": "relaxed structure and formation energy", "method": {"name": "r²SCAN", "program": "dft", "known_error": "On alloys and other crystals with few anions or none in our tests, it missed measured formation enthalpies by 0.05 eV per atom and volumes by 1.5% on average. Its competing phases and elements may have used any of our builds. Put on one zero, their energies agreed within 0.13 meV per atom in nine of ten, but about one magnetic run in fifty ended in another state."}, "notes": ["A learned potential took the relaxation's first steps, and DFT finished it. No distortion of lower symmetry was looked for, except any that an order of spins or orbitals brings, so the crystal may be unstable against one.", "The hull is built from a list of measured and predicted phases of these elements, in the same method. Most of those were relaxed by a learned potential and then loosely by DFT, which in a few left the potential's cell as it was.", "In our tests the cohesive energies of 22 transition metals missed by 0.4 eV per atom on average, and a compound carries its elements' errors in proportion.", "The states at the Fermi level are averaged over about 0.1 eV.", "A label such as Ca1 counts that element's sites, in the structure's order.", "The formation energy is relative to fcc Ca, fcc Pd (ferromagnetic in r²SCAN, unlike the real metal; the moments lower that metal by about 10 meV per Pd atom) and fcc Cu.", "Our list of phases has no other structure of this formula, so none was compared."], "structure": {"cell": {"a": 4.298, "b": 10.495, "c": 14.348}, "sites": [["Ca", "4c", 0, 0.1336, 0.25], ["Ca", "8f", 0, 0.4146, 0.1047], ["Pd", "4c", 0, 0.84, 0.25], ["Pd", "8f", 0, 0.1188, 0.0406], ["Cu", "8f", 0, 0.2856, 0.5981]], "relaxed_in": "r²SCAN", "before_relaxation": {"source": "a calculated one from the Alexandria database", "space_group": "Cmcm", "cell": {"a": 4.366, "b": 10.557, "c": 14.461}, "sites": [["Ca", "4c", 0, 0.1356, 0.25], ["Ca", "8f", 0, 0.4152, 0.1045], ["Pd", "4c", 0, 0.8448, 0.25], ["Pd", "8f", 0, 0.1183, 0.0413], ["Cu", "8f", 0, 0.2848, 0.599]]}}, "values": {"formation_energy_eV_per_atom": -0.467, "energy_above_hull_meV_per_atom": 74, "cohesive_energy_eV_per_atom": 3.76, "band_gap_eV": 0.0, "states_at_fermi_level_per_eV_per_atom": 0.35, "unenhanced_sommerfeld_coefficient_mJ_per_K2_per_mol_of_atoms": 0.82, "density_g_per_cm3": 5.81, "volume_Å3_per_atom": 20.23, "magnetic_order": "none", "dimensions_of_bonding": 3, "is_polar": false, "nearest_neighbours_Å": {"Pd–Cu": 2.51, "Ca–Cu": 3.01, "Ca–Pd": 3.01}, "neighbours": {"Ca1": "5 Pd (2 at 3.01, 2 at 3.05 and 1 at 3.08 Å), 4 Cu at 3.18 Å and 6 Ca (2 at 3.61 and 4 at 3.77 Å)", "Ca2": "4 Cu (2 at 3.01, 1 at 3.15 and 1 at 3.21 Å), 7 Pd at 3.01 to 3.24 Å and 4 Ca (1 at 3.50, 1 at 3.61 and 2 at 3.77 Å)", "Pd1": "2 Cu at 2.55 Å (118° apart) and 7 Ca (2 at 3.05, 1 at 3.08 and 4 at 3.09 Å)", "Pd2": "3 Cu (2 at 2.51 and 1 at 2.65 Å), 1 Pd at 2.75 Å and 6 Ca (3 at 3.01, 2 at 3.17 and 1 at 3.24 Å)", "Cu": "4 Pd (2 at 2.51, 1 at 2.55 and 1 at 2.65 Å) and 6 Ca at 3.01 to 3.21 Å"}, "shortest_distances_of_other_pairs_Å": {"Cu–Cu": 3.62}, "lowest_mixture_of_other_formulas": [{"formula": "Ca2Pd2Cu", "space_group": "Immm", "share_of_atoms": 0.625, "formation_energy_eV_per_atom": -0.573, "structure_is_by_analogy": true}, {"formula": "CaPdCu", "space_group": "Imma", "share_of_atoms": 0.375, "formation_energy_eV_per_atom": -0.485, "structure_is_from": "Alexandria"}], "energy_above_that_mixture_meV_per_atom": 74}, "notes_on_the_results": {"notes": ["No lower state came from starting with parallel spins."]}, "run_times": {"relaxation_and_ground_state": ["The learned potential PET-MAD, first guess at the structure, which DFT may not use (16 atoms): 11 s on 4 vCPUs (Intel Xeon).", "r²SCAN single point, 2 runs (16 atoms): 34 s (40 k-points, spin-polarised) and 37 s (120 k-points, light settings) on 4 vCPUs (Intel Xeon).", "r²SCAN single point, 3 runs (16 atoms): from 19 s to 38 s (both of those: 120 k-points, spin-polarised, light settings) on 16 vCPUs (Intel Xeon), summing to 83 s.", "r²SCAN relaxation (16 atoms, 120 k-points, 5 steps): 22 s on 16 vCPUs (Intel Xeon).", "r²SCAN single point with band energies (16 atoms, 180 k-points, bands at 147 k-points): 45 s on 16 vCPUs (Intel Xeon).", "Together these used 45 vCPU-minutes."]}}